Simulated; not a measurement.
{"formula": "TaPd6Ga", "space_group": "P4/mmm", "property": "optical response and colour of a metal", "method": {"name": "r²SCAN", "program": "dft", "known_error": "In our tests on 21 metals, its reflectance near 633 nm missed the measured one by 4 percentage points in the median, but by 19 to 28 in copper, TiN and AuAl₂, and in an earlier test by 38 in VN."}, "notes": ["The spectrum is that of independent particles, without local fields or spin–orbit coupling. The free electrons' damping isn't calculated, but taken as 0.1 eV. The transitions between bands are smeared by 0.1 eV, and their lifetimes, which would smooth peaks and dips, are left out.", "A reflectance is a flat surface's at normal incidence, and the colour is that of its mirror reflection in daylight. They and ε are means over polarisations. The film is free-standing and has that mean ε, and the sunlight is AM1.5G. The sphere is far smaller than the wavelength, and a value for a range is a mean over photon energy. The dip is the lowest clear local minimum from 390 to 750 nm, and its place is only rough.", "The lowest plasmon is taken as the first energy at which ε₁ rises through zero with an ε₂ under 2, or under 5 if that zero is sharp."], "structure": {"cell": {"a": 3.911, "c": 7.811}, "sites": [["Ta", "1a", 0, 0, 0], ["Pd", "1c", 0.5, 0.5, 0], ["Pd", "1d", 0.5, 0.5, 0.5], ["Pd", "4i", 0, 0.5, 0.2462], ["Ga", "1b", 0, 0, 0.5]], "relaxed_in": "r²SCAN", "starting_structure": "a calculated one from the Alexandria database"}, "values": {"unscreened_plasma_energy_of_free_electrons_eV": 2.5, "least_unscreened_plasma_energy_over_polarisations_eV": 2.4, "polarisation_of_plasmon_and_onset": "none, as they are those of the mean ε", "lowest_plasmon_eV": null, "interband_onset_eV": null, "reflectance_percent": {"450 nm": 62, "550 nm": 61, "633 nm": 61, "650 nm": 61}, "permittivity_at_633_nm": {"ε1": 5.1, "ε2": 35}, "dip_in_reflectance": {"wavelength_nm": 580, "reflectance_percent": 59}, "interband_ε2": {"0.5 eV": 7.0, "0.75 eV": 11, "1 eV": 35, "1.25 eV": 51, "1.5 eV": 48, "2 eV": 34, "3 eV": 20, "5 eV": 7.3}, "colour_CIELAB": {"L*": 83, "a*": -2, "b*": -1, "C*": 3}, "sunlight_absorbed_by_an_opaque_piece_percent": 39, "daylight_through_a_10_nm_film_percent": 11, "width_of_hyperbolic_range_eV": 0.0, "absorption_of_a_small_sphere_in_water_um2_per_um3": {"400 to 700 nm": 9.3, "700 to 1350 nm": 2.2}, "mean_interband_ε2_from_800_to_2500_nm": 32}, "ground_state": {"method": "r²SCAN", "program": "dft", "energy_above_hull_meV_per_atom": 0, "magnetic_order": "none"}, "notes_on_the_results": {"notes": ["The DFT code found the electrons' ground state again for the spectrum, with its own PAW datasets, at the structure that an earlier build had relaxed. The spectrum's ε₁ includes, at each photon energy, the part from the empty bands above those that are summed, and from the atoms' cores where their datasets allow that.", "The free electrons' plasma energy is 2.50 eV (2.6 across c and 2.4 along c). The mean ε₁ first rises through zero at 0.37 eV, but with an ε₂ of 20 that is too damped to count as a plasmon. The mean ε has no plasmon up to 24 eV.", "Up to 8 eV, the mean ε₂ of the transitions between bands has a local peak of 52 at 1.2 eV. It is already over 1 at 0.3 eV, the lowest energy that is looked at, so no onset is given.", "The absorption of a small sphere of it in water has no strong, clear peak between 0.5 and 5 eV, but rises to 74 μm² per μm³ by 5 eV. The sphere's plasmon needs ε₁ near −3.5 and a small ε₂.", "From 2.34 eV to 2.40 eV, ε₁ is negative for one polarisation and positive for another. But to count as hyperbolic it has to be larger in size than ε₂ in both, and no such range is 0.05 eV wide. Within that stretch it comes nearest at 2.37 eV, where ε is −2.1 + 38i across c and 3.1 + 40i along c."]}, "run_times": {"this_property": ["r²SCAN single point with independent-particle optics (8 atoms, 486 k-points, 74 empty bands, k·p interpolation between the k-points): 20 s on 16 vCPUs (Intel Xeon)."]}}